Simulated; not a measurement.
{"formula": "BaCaSb4", "space_group": "Pm", "property": "Bader charges", "method": {"name": "r²SCAN+rVV10, with Bader's analysis of the density", "program": "our DFT code", "known_error": "In our tests on over 100 crystals, our DFT code's and VASP's mean charges of an element differed by 0.01 e in the median, and by about 0.3 e at most, in perchlorates, where our DFT code's match a calculation with all the electrons."}, "notes": ["Sites are numbered by element in the order of the structure's list, and are given only where an element's atoms differ by 0.05 e or more.", "A Bader charge is not an oxidation state: in a salt it's usually smaller, and in an alloy it also counts how the atoms share the space.", "Our own script averages the atoms' charges, and gives any maximum of the density on a bond between two like atoms of a non-metal or metalloid to those atoms.", "Electrons between the atoms, as in an electride, count as an atom's unless the density has a maximum there.", "The values leave out spin–orbit coupling."], "caution": "The crystal's structure or ground state is in some doubt; see the notes after the results.", "structure": {"cell": {"a": 4.88, "b": 4.291, "c": 9.515, "beta": 104.35}, "sites": [["Ba", "1a", 0, 0, 0], ["Ca", "1b", 0.1317, 0.5, 0.4329], ["Sb", "1a", 0.3671, 0, 0.7179], ["Sb", "1a", 0.601, 0, 0.3536], ["Sb", "1b", 0.5706, 0.5, 0.1421], ["Sb", "1b", 0.7432, 0.5, 0.6797]], "relaxed_in": "r²SCAN+rVV10", "starting_structure": "a calculated one from the Open Quantum Materials Database"}, "values": {"mean_charges_e": {"Ba": 1.25, "Ca": 1.41, "Sb": -0.66}, "charges_of_unlike_sites_e": {"Sb1": -0.57, "Sb2": -0.65, "Sb3": -0.88, "Sb4": -0.56}, "mean_basin_volumes_Å3": {"Ba": 28.2, "Ca": 15.2, "Sb": 37.4}}, "ground_state": {"method": "r²SCAN+rVV10", "program": "our DFT code", "energy_above_hull_meV_per_atom": 20, "magnetic_order": "none"}, "notes_on_the_results": {"notes": ["The remaining notes are on the crystal's structure and ground state.", "The ground state's bands, in r²SCAN+rVV10, touch or overlap only slightly, and that functional can close a real gap."]}, "run_times": {"this_property": ["Our DFT code, r²SCAN+rVV10 single point with Bader charges (6 atoms, 224 k-points): 31 s on 4 vCPUs (AMD EPYC)."]}}